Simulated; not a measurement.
{"formula": "CdBeO2", "space_group": "Pna2_1", "property": "dielectric response", "method": {"name": "r²SCAN perturbation theory, at 0 K", "program": "dft", "known_error": "In our tests against measurements, in r²SCAN, electronic permittivities of main-group and closed-shell compounds were typically 4% too high (65 crystals), and static ones under 20 were 4% off (85, mostly measured at room temperature)."}, "notes": ["The indices and the reflectance, at normal incidence, hold well below the gap and above the vibrations, and the polarisability is by Clausius and Mossotti's relation. A single permittivity is a mean over directions, and the single index and the reflectance follow from the mean electronic permittivity. The principal indices are listed lowest first, and the birefringence is their spread.", "Tensors have x along a and y in the plane of a and b, and a Born tensor is that of the atom at its site's listed position, with a row for each direction of the field. An element's sites are numbered in the structure's order.", "The listed frequencies are harmonic, at Γ and transverse, with each degenerate set given once. Stability away from Γ wasn't calculated.", "The static permittivity is for a cell that keeps its shape, so it leaves out any part from a piezoelectric strain.", "The remaining notes are on the crystal's structure and ground state.", "The gap of an oxide of Zn, Cd, In or tetravalent Sn in r²SCAN is often half the real one."], "values": {"static_permittivity": 10.2, "electronic_permittivity": 4.15, "ionic_permittivity": 6.02, "refractive_index": 2.04, "principal_refractive_indices": [2.0, 2.053, 2.058], "birefringence": 0.058, "reflectance_below_the_gap": 0.117, "electronic_polarisability_Å3_per_formula_unit": 5.14, "static_permittivity_tensor": [[10.2, 0, 0], [0, 9.4, 0], [0, 0, 10.9]], "electronic_permittivity_tensor": [[4.0, 0, 0], [0, 4.22, 0], [0, 0, 4.24]], "born_charges_e": [{"site": "Cd", "mean": 2.3, "tensor": [[2.21, -0.15, -0.04], [0.02, 2.29, -0.12], [0.06, 0.07, 2.41]]}, {"site": "Be", "mean": 1.88, "tensor": [[1.88, 0.17, 0.05], [-0.21, 1.89, 0.28], [-0.11, -0.21, 1.86]]}, {"site": "O1", "mean": -2.08, "tensor": [[-1.92, -0.12, 0.05], [-0.01, -2.09, 0.17], [0.04, 0.2, -2.23]]}, {"site": "O2", "mean": -2.1, "tensor": [[-2.16, 0.16, 0], [0.13, -2.08, -0.06], [-0.03, -0.02, -2.04]]}], "infrared_active_frequencies_cm-1": [81, 94, 110, 128, 129, 134, 233, 233, 268, 322, 360, 385, 386, 392, 428, 438, 454, 504, 504, 540, 548, 553, 604, 616, 622, 624, 674, 676, 692, 715, 718, 733, 797], "permittivity_that_each_adds": [0.04, 0.01, 0.02, 0.02, 0.01, 0.01, 1.44, 1.2, 1.03, 0.01, 0.0, 0.0, 0.01, 0.02, 0.01, 0.0, 0.0, 0.0, 0.0, 0.19, 0.16, 0.05, 0.06, 0.07, 0.52, 0.01, 0.07, 0.06, 0.18, 0.46, 0.0, 0.29, 0.04], "other_optical_frequencies_cm-1": [86, 94, 136, 321, 348, 398, 472, 515, 562, 667, 715, 744], "highest_polar_longitudinal_frequency_cm-1": 863}, "structure": {"cell": {"a": 5.225, "b": 6.414, "c": 5.013}, "sites": [["Cd", "4a", 0.0908, 0.1221, 0], ["Be", "4a", 0.0632, 0.6252, 0.0069], ["O", "4a", 0.0272, 0.5759, 0.3282], ["O", "4a", 0.1252, 0.1712, 0.4382]], "relaxed_in": "r²SCAN", "starting_structure": "a calculated one from the Alexandria database"}, "ground_state": {"method": "r²SCAN", "program": "dft", "energy_above_hull_meV_per_atom": 90, "magnetic_order": "none"}, "notes_on_the_results": {"notes": ["Of the 6.02 that the ions add to the mean permittivity, 1.44 comes from the vibration at 233 cm⁻¹ (kinetic energy 60% O, 25% Cd and 15% Be), 1.20 from that at 233 cm⁻¹ (58% O, 26% Cd and 16% Be) and 1.03 from that at 268 cm⁻¹ (58% O, 27% Cd and 15% Be). The polar vibrations' mean frequency, weighted by what each adds and taken over inverse squares, is 291 cm⁻¹. That leaves out those under 129 cm⁻¹, which together add only 0.10.", "The lowest optical vibration's kinetic energy is 94% Cd, and the highest one's 65% Be and 35% O."]}, "run_times": {"this_property": ["r²SCAN DFPT Γ-point phonons, permittivity and Born charges with their ground state (16 atoms, 96 k-points, further k-points of its own for the field's response): 75 s on 16 vCPUs (Intel Xeon)."]}}